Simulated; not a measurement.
{"material": "amorphous SiO₂/largely crystalline HfO₂ with an oxide layer of 75% Gd and 25% Th", "family": "dipole layers between amorphous silica and largely crystalline hafnia", "design": {"dopant": "Gd", "codopant": "Th", "share": 25}, "added_cations_1e14_per_cm2": {"Gd": 5.44, "Th": 1.81}, "method": "Learned potentials made this structure. NEP89 quenched the two films, and PET-MAD relaxed them, and then, with every mass set to 25 u, melted the middle of the stack at 5000 K, held it at 3200 K for 4.5 ps, cooled it to 1400 K in 9 ps and then to 100 K, and relaxed it. r²SCAN in VASP at 420 eV (PAW, Γ point, dipole correction) then relaxed it for up to 12 steps, towards 0.12 eV/Å. Atoms tagged 0 stayed where the potentials put them, and those tagged 2 moved as one body. A threshold shift is the vacuum step of a blank, which is the same stack with a layer of HfO₂, less this stack's. The learned potential is poor for open 4f shells, so it melted Y in place of Gd, and only the DFT relaxation tells the two apart. There Gd is trivalent, with its 4f electrons held in the core, so their levels are left out of the gap. Our DFT code has no PAW file of Eu, Gd or Yb with 4f in the core, so VASP calculated these cells. The undoped ones are our DFT code's.", "check_against_measurements": {"summary": "This method missed its check against measured shifts twice. At first, against the stack with no layer, only three of La, Al, Y, Mg and Sc had the right sign, where four were asked. The blank was brought in after that, and Ti, Ta, Sr and three lanthanides were tried, the last with Y standing in for them in the melt. Differences between layers were then 0.32 V off (root mean square), where 0.25 was allowed and predicting no change gives 0.44. Against the blank, ten of the 11 shifts were too negative, and two of the three measured as positive weren't reproduced. The most negative shift was about twice the largest reported for it, and for the four new elements with negative measured shifts, differences were no better than predicting none. So the check supports a large change's direction, and not its size. Most measured doses are unknown, and two values are inferred from abstracts. The other elements, and the gap, thickness and energy, are unchecked.", "properties": {"threshold shift": {"bar": "missed, with differences between layers 0.32 V off, where 0.25 was allowed and predicting no change gives 0.44, and two of three measured positive shifts not reproduced", "least_change_taken_as_resolved": "0.75 V"}}}, "limits": "There is no silicon channel, gate metal or fixed charge, and the layer was put at the interface by hand. The potentials have no explicit long-range electrostatics. PET-MAD's energies favour large dipoles more than r²SCAN's do, so it probably exaggerates differences between layers. The slab's free faces can set its gap. The melt's height is fixed by an assumed volume for each oxide, which the added thickness mostly repeats.", "zero_of_the_shifts": "The blank only adds HfO₂ to HfO₂, which should shift nothing, yet its vacuum step lies 0.26 ± 0.05 V from that of the stack with no layer, for an unknown cause. So the zero of these shifts is unsure by about that much, and those from the blank were mostly more negative than the measured ones.", "cells": 128, "threshold_shift_V": {"mean": -0.355, "standard_error": 0.073}, "added_thickness_angstrom": {"mean": 2.784, "standard_error": 0.022}, "slab_gap_r2SCAN_plus_HSE06_opening_eV": {"mean": 5.007, "standard_error": 0.046}, "energy_per_cation_from_crystalline_oxide_eV": {"mean": 0.04, "standard_error": 0.032}, "single_cells_shifts_V": [0.28, -0.33, 0.1, -0.71, -0.9, 0.01, -0.28, -1.02, -0.78, -0.15, -1.57, -0.02, -1.11, -1.85, -0.34, -0.06, -1.65, -2.11, -1.94, 0.2, -1.6, -0.17, -0.42, -0.16, 0.44, 0.74, -0.03, -1.78, -1.07, -0.52, -2.78, -0.06, 0.24, 0.16, 1.06, -1.2, -0.03, 0.68, -0.42, -1.05, -0.19, 0.34, -0.91, -0.37, -0.7, -1.41, -0.57, 1.94, -2.36, -0.75, -0.33, -0.28, 0.16, 0.4, 0.38, 0.08, 0.12, 0.19, 0.28, -1.11, 0.17, -0.47, 0.42, -1.46, 0.28, 1.04, 0.81, -0.14, -0.51, -0.21, 0.4, 0.41, 0.55, 0.37, -0.41, -0.67, 1.56, -0.01, -0.67, -0.28, -0.22, -0.22, 0.03, -0.88, -0.28, -0.37, 0.12, -0.34, -1.05, -1.43, -0.67, -0.13, 0.76, -1.32, -1.48, -1.14, -0.11, 0.15, -1.2, 0.68, -1.2, -0.32, 0.58, -0.29, -0.8, -0.11, 0.66, 1.36, -1.08, -0.26, 0.15, -0.24, -1.97, 0.32, -0.36, -0.95, -2.03, -0.52, -0.45, 0.17, -0.18, 0.23, 1.75, -0.78, -1.45, -0.75, -0.77, -0.87], "report": "Means over 128 cells, each ± its standard error. Learned potentials melted, quenched and relaxed them, and r²SCAN relaxed their middles further.\nThreshold shift from the blank: −0.35 ± 0.07 V. Single cells scatter by 0.83 V, with quartiles of −0.87, −0.28 and +0.16 V.\nThat is a dipole of −0.13 ± 0.03 D for each added cation, counted positive where the hafnia's side is positive.\nFrom the stack with no layer, the shift would be −0.09 ± 0.08 V. The check against measurements didn't settle which zero is better.\nFormal ionic charges on the same atoms, with no electronic screening, would give +0.03 ± 0.31 V from the blank.\nMeasured with Gd alone, in other stacks: about −0.35 V from a cap of unknown dose, though +0.11 V without the gate's silicon overlayer (Caraveo-Frescas et al., Applied Physics Letters, 2012).\nNo measured shift was compared for Th.\nGd: effective coordination number 5.3, with Gd–O bonds of 2.29 Å. Of its oxygens, 46% also bind Si and 55% Hf. Its depths have a standard deviation of 2.0 Å.\nTh: effective coordination number 5.5, with Th–O bonds of 2.33 Å. Of its oxygens, 39% also bind Si and 52% Hf. Its depths have a standard deviation of 1.9 Å.\nAgainst the stack with no layer, Si–O–Si bridges change by −2.8 ± 0.2 a cell, and oxygens on just one Si by +5.7 ± 0.4. Against the blank, whose HfO₂ itself opens about two bridges, they change by −0.8 ± 0.2 and +1.6 ± 0.4.\nThickness added to the stack with no layer: +2.78 ± 0.02 Å. The melt was held 2.90 Å taller, by an assumed 39.9 Å³ for each added cation with its oxygen, so this thickness mostly repeats an input.\nGap of the whole slab: 5.01 ± 0.05 eV, against 5.09 in the blank. It is r²SCAN's mean of 3.92 eV, plus the 1.09 eV that HSE06 adds in 4 of the cells.\nIn r²SCAN the highest filled state lies 92% on O, with 25% in the two unmelted outer layers. In r²SCAN the lowest empty state lies 60% on Hf, 21% on O, 7% on Gd, 6% on Th, 5% on Si, with 64% in the two unmelted outer layers. A state's shares are of its weight inside VASP's PAW spheres, and another division would give other shares.\nEnergy to take in a cation from Gd₂O₃ (space group 206, relaxed in r²SCAN in VASP) and ThO₂ (space group 225, relaxed in r²SCAN in VASP): +0.04 ± 0.03 eV. It includes what the fast quench leaves in the glass.\nThe learned potential is poor for open 4f shells, so it melted Y in place of Gd, and only the DFT relaxation tells the two apart. The undoped ones are our DFT code's.\nr²SCAN's root mean square force on the melted atoms was 0.29 eV/Å before it relaxed them. The largest force left in a cell has a median of 0.17 eV/Å, and is at most 1.09.", "run_times": ["melt and quench of 2 cells with the learned potential PET-MAD, 64 runs (165 atoms): 2,091 to 6,829 s each on 4 vCPUs (AMD EPYC, Intel Xeon).", "r²SCAN relaxation in VASP, 128 runs (165 atoms): 1,042 to 4,880 s each on 16 vCPUs (AMD EPYC, Intel Xeon).", "HSE06 single point in VASP, 4 runs (165 atoms): 1,781 to 2,546 s each on 16 vCPUs (AMD EPYC)."]}